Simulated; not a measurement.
{"formula": "SrCaRu2Ge2", "space_group": "P4mm", "property": "Mössbauer parameters", "of": {"nucleus": "99Ru"}, "method": {"name": "r²SCAN", "program": "dft", "known_error": "In our tests its isomer shifts missed 11 measured ones by 0.06 mm/s on average, of a range of 1.9."}, "notes": ["The parameters are for atoms at rest. Velocities are for the γ ray of 89.4 keV. The coupling is eQVzz, for the excited level's tabulated quadrupole moment Q of +231 mb (Stone, IAEA, INDC(NDS)-0833, 2021).", "The isomer shift is against Ru metal, from the density at the nucleus by a straight line that is fitted to the measured shifts of 11 sites. Four of those are complex ions, which we calculated in salts of our own choice. We haven't compared this nucleus's calculated couplings with measured ones."], "values": {"sites": {"Ru": {"isomer_shift_mm_per_s": -0.47, "quadrupole_coupling_mm_per_s": 0.58, "Vzz_1e21_V_per_m2": 7.54, "asymmetry": 0.0, "Vzz_axis": "along c"}}}, "structure": {"cell": {"a": 4.353, "c": 6.946}, "sites": [["Sr", "1a", 0, 0, 0], ["Ca", "1b", 0.5, 0.5, 0.3769], ["Ru", "2c", 0.5, 0, 0.6711], ["Ge", "1a", 0, 0, 0.5011], ["Ge", "1b", 0.5, 0.5, 0.8461]], "relaxed_in": "r²SCAN", "starting_structure": "a calculated one from the Open Quantum Materials Database"}, "ground_state": {"method": "r²SCAN", "program": "dft", "energy_above_hull_meV_per_atom": 4, "magnetic_order": "none"}, "notes_on_the_results": {"notes": ["By Löwdin's projections, Ru's d orbitals hold 7.55 electrons, and dxy + dx²−y² − (dxz + dyz)/2 − dz² is −0.29, with z along the axis of Vzz. These counts move charge from anions to cations, so they compare only between sites with like neighbours, and to about 0.03 electron. A positive imbalance makes Vzz more positive, but uneven p orbitals, which aren't counted, often outweigh it."]}, "run_times": {"this_property": ["r²SCAN single point with electric field gradients (6 atoms, 3,042 k-points): 16 s on 16 vCPUs (AMD EPYC).", "r²SCAN single point with electric field gradients (6 atoms, 1,440 k-points): 28 s on 4 vCPUs (AMD EPYC).", "r²SCAN single point (6 atoms, 640 k-points): 20 s on 4 vCPUs (AMD EPYC).", "Together these used 7.5 vCPU-minutes."]}}